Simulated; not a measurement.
{"material": "amorphous P₁₄Se₈₆", "family": "infrared chalcogenide glasses", "design": {"base": "Se", "second": "P", "second_percent": 14, "third": null, "third_percent": 0, "fourth": null, "fourth_percent": 0}, "nominal_atomic_percent": {"P": 14.0, "Se": 86.0}, "method": "One cell of this glass, which learned potentials quenched from the melt and DFT then relaxed. One cell's values scatter about the glass's. The melts were cooled under a load, which was chosen to bring six trial glasses near their measured densities. So fast a quench leaves more disorder than a real glass has, and the composition may really crystallise or unmix. VASP then calculated the cells in r²SCAN+rVV10 at one k-point, without spin. A learned potential proposes how the ions follow a strain or a field, and directions in which it slides are pinned. That can leave one cell's modulus a fifth too high. The moduli are Voigt's averages, an upper bound. Neighbours are counted within 0.4 Å of the sum of their covalent radii but not across four-membered rings, and their means are over the atoms. The mean bond length averages each kind of bond's median. The formation energy is from the elements' crystals and molecules, with no correction. The electrons' responses are plain r²SCAN's. The spectrum is of independent electrons on a finer mesh, with the empty bands raised by HSE06's shift. Tauc's line is fitted where α is 100,000 to 400,000 per cm. The index is at 1550 nm, from that spectrum alone. The index leaves out the defects' absorption, below the Tauc gap or under 0.25 eV in r²SCAN. A nearly gapless cell's index can be a fifth from the others'.", "check_against_measurements": {"summary": "Against measurements on chalcogenide films and glasses, this method's mean error, and its root-mean-square error in a change, were: density 3% low and 4% (32 cases, and 1 with no value); Young's modulus 14% low and 20% (32 cases); index 7% high and 11% (18 cases); dielectric constant κ 4% high and 24% (8 cases, and 2 with no value); Tauc gap 22% low and 29% (27 cases). Over amorphous materials of all sorts, they were 1% high and 2% for 50 bond lengths, and 1% high and 13% for 53 coordination numbers. Between like materials the Tauc gap did no better than predicting no change. There were too few cases to judge dielectric constant κ. No formation energy or thermal conductivity was compared.", "properties": {"density": {"bar": "met", "least_change_taken_as_resolved": "10%"}, "Young's modulus": {"bar": "missed, with an error in a change of 20%, against a bar of 13% and 44% for predicting no change", "least_change_taken_as_resolved": "22%"}, "refractive index": {"bar": "missed, with an error in a change of 11%, against a bar of 3.5% and 22% for predicting no change", "least_change_taken_as_resolved": "13%"}, "mean bond length": {"bar": "missed, with an error in a change of 2.7% among films, against a bar of 2% and 22% for predicting no change", "least_change_taken_as_resolved": "4%"}, "mean coordination number": {"bar": "missed, with an error in a change of 13% (15% among films), against a bar of 10% and 69% for predicting no change", "least_change_taken_as_resolved": "17%"}}, "failed": {"Tauc gap, between like materials": "an error in a change of 29%, against a bar of 9% and 24% for predicting no change"}}, "atoms_in_the_cell": {"P": 14, "Se": 86}, "density_g_per_cm3": 4.028, "youngs_modulus_gpa": 12.915, "mean_coordination": 2.14, "mean_bond_length_angstrom": 2.327, "formation_energy_ev_per_atom": 0.063, "bulk_modulus_gpa": 10.983, "shear_modulus_gpa": 4.952, "failures": [], "structure_from_the_learned_potential": {"cubic_cell_side_angstrom": 14.466, "positions_angstrom": {"P": [[5.65, 10.387, 0.437], [3.874, 11.69, 8.57], [5.496, 6.61, 4.711], [7.758, 14.288, 10.929], [2.976, 8.649, 3.811], [13.047, 1.749, 10.314], [3.728, 5.843, 5.897], [1.464, 2.26, 8.594], [3.084, 5.888, 9.2], [8.638, 7.019, 10.28], [11.953, 2.858, 3.404], [12.418, 3.746, 12.68], [1.546, 10.804, 10.942], [11.381, 13.344, 6.555]], "Se": [[1.153, 3.372, 13.21], [0.004, 8.515, 13.966], [7.081, 0.005, 6.68], [12.311, 5.757, 13.579], [11.208, 12.154, 1.977], [7.347, 8.559, 9.674], [6.703, 14.353, 12.748], [12.95, 13.917, 8.108], [10.985, 1.169, 2.287], [8.928, 9.094, 0.629], [8.26, 5.109, 9.064], [13.062, 7.033, 5.336], [6.182, 2.902, 0.639], [4.136, 12.551, 6.496], [4.013, 0.427, 6.703], [1.334, 5.765, 8.052], [3.765, 9.248, 0.545], [14.268, 8.872, 4.346], [10.239, 3.112, 12.726], [3.625, 0.977, 0.013], [10.112, 12.247, 8.123], [0.682, 0.939, 10.311], [2.821, 3.144, 3.715], [2.402, 3.061, 0.613], [1.761, 12.252, 9.146], [2.729, 6.749, 12.704], [10.36, 0.778, 13.11], [8.545, 1.482, 7.85], [0.424, 11.887, 3.147], [13.701, 7.247, 12.142], [7.149, 12.545, 9.624], [13.769, 2.069, 4.567], [9.787, 8.623, 4.188], [4.19, 12.744, 2.907], [5.582, 6.023, 2.502], [3.283, 7.72, 10.594], [7.431, 6.009, 5.67], [10.408, 4.257, 8.608], [7.291, 1.757, 9.795], [7.158, 9.743, 2.052], [2.003, 13.577, 2.701], [4.433, 9.682, 8.281], [0.981, 12.493, 14.059], [7.412, 0.796, 4.478], [4.832, 12.894, 10.21], [3.668, 2.379, 9.23], [11.712, 11.42, 14.25], [8.447, 6.398, 12.481], [13.598, 2.139, 13.69], [4.627, 7.189, 13.964], [11.114, 9.546, 10.819], [10.876, 7.277, 10.088], [6.723, 3.056, 12.8], [1.659, 0.886, 6.776], [12.365, 4.484, 2.134], [12.717, 10.176, 9.272], [12.628, 1.807, 8.057], [4.976, 5.929, 7.965], [8.534, 8.092, 6.117], [8.836, 10.843, 13.551], [4.122, 3.595, 5.642], [8.032, 3.383, 1.97], [3.357, 4.166, 10.721], [6.347, 5.343, 12.254], [7.92, 5.745, 2.051], [5.115, 12.571, 0.708], [12.68, 13.848, 2.572], [1.688, 8.92, 5.709], [7.424, 13.087, 3.585], [10.226, 3.05, 4.921], [14.402, 12.0, 12.035], [2.773, 6.495, 3.262], [5.092, 8.797, 4.869], [13.343, 4.029, 10.642], [2.275, 14.347, 13.041], [0.32, 9.123, 9.956], [0.723, 3.987, 4.259], [8.644, 11.036, 6.66], [6.533, 10.219, 12.874], [12.586, 11.447, 5.913], [9.213, 11.914, 4.527], [10.796, 4.889, 6.361], [12.509, 9.244, 0.52], [10.064, 14.111, 11.073], [0.177, 12.431, 5.476], [11.345, 6.858, 3.769]]}}, "structure_relaxed_by_dft": {"cubic_cell_side_angstrom": 14.388, "positions_angstrom": {"P": [[5.398, 9.753, 0.081], [4.098, 11.569, 8.448], [5.424, 6.689, 4.7], [7.741, 14.257, 11.025], [2.648, 8.56, 3.818], [13.09, 1.663, 10.325], [3.536, 6.026, 5.728], [1.621, 2.141, 8.686], [3.18, 5.696, 9.307], [8.984, 6.881, 9.919], [11.847, 2.767, 3.698], [12.541, 3.536, 12.768], [1.845, 10.741, 10.82], [11.221, 13.217, 6.685]], "Se": [[1.386, 2.955, 13.06], [13.997, 8.679, 13.736], [7.321, 0.261, 6.444], [12.684, 5.339, 14.049], [9.873, 12.547, 1.816], [7.738, 8.514, 9.604], [6.731, 14.379, 12.849], [12.916, 13.695, 8.146], [10.91, 1.605, 1.986], [8.759, 8.654, 0.067], [8.356, 5.106, 8.68], [12.418, 7.662, 5.8], [6.549, 2.958, 0.713], [4.312, 12.441, 6.367], [4.14, 0.37, 6.673], [1.294, 5.676, 8.361], [3.482, 8.73, 0.8], [13.949, 8.946, 4.465], [10.326, 2.948, 12.685], [3.751, 0.834, 0.421], [10.11, 11.819, 8.134], [0.788, 0.791, 10.366], [2.923, 2.932, 3.836], [2.561, 3.101, 0.576], [1.99, 12.18, 9.021], [2.135, 6.76, 12.475], [10.387, 0.627, 13.129], [8.661, 1.399, 7.966], [0.193, 11.782, 3.037], [12.708, 7.223, 12.452], [7.242, 12.478, 9.76], [13.68, 1.695, 4.453], [9.533, 9.39, 4.106], [3.991, 12.0, 2.751], [5.443, 5.897, 2.506], [3.553, 7.468, 10.714], [7.254, 6.273, 5.658], [10.503, 4.067, 8.73], [7.322, 1.795, 9.874], [7.152, 9.421, 1.596], [1.968, 13.205, 2.465], [4.663, 9.567, 8.293], [1.037, 12.506, 13.845], [7.237, 1.684, 4.451], [4.894, 12.88, 10.081], [3.818, 2.213, 9.338], [11.356, 11.365, 13.507], [9.187, 6.159, 12.086], [13.66, 1.863, 13.723], [3.635, 6.587, 14.27], [11.601, 9.252, 10.418], [11.247, 7.039, 9.519], [6.964, 3.298, 12.779], [1.808, 0.861, 6.811], [12.208, 4.742, 3.06], [13.229, 9.941, 8.883], [12.782, 1.697, 8.05], [4.978, 5.782, 8.05], [8.254, 9.12, 6.11], [9.221, 10.296, 12.91], [3.913, 3.785, 5.837], [8.319, 3.755, 1.976], [3.492, 3.972, 10.863], [6.917, 5.66, 12.479], [7.732, 6.075, 2.098], [4.86, 11.911, 0.543], [11.773, 13.805, 2.374], [1.512, 8.978, 5.79], [6.725, 14.141, 3.255], [10.253, 2.744, 5.304], [0.132, 11.958, 11.762], [2.524, 6.292, 3.532], [4.857, 8.9, 4.514], [13.463, 3.954, 10.732], [2.733, 14.195, 13.093], [0.829, 8.975, 9.78], [0.718, 3.653, 3.936], [8.168, 11.325, 6.854], [5.889, 9.584, 12.449], [12.37, 11.435, 5.724], [8.5, 12.652, 3.724], [11.333, 4.503, 6.592], [12.389, 9.902, 0.591], [10.061, 13.984, 11.062], [14.37, 12.587, 5.282], [10.801, 7.409, 4.145]]}}, "run_times": ["melt and quench on a learned NEP in LAMMPS, and an anneal on PET-MAD-S 1.6, 6 runs (100 atoms): 734 to 847 s each on 4 vCPUs (AMD EPYC, Intel Xeon).", "r²SCAN+rVV10 relaxation in VASP, 6 runs (100 atoms): 863 to 2,503 s each on 16 vCPUs (AMD EPYC, Intel Xeon).", "r²SCAN response to a field in VASP, 3 runs (100 atoms): 1,433 to 3,371 s each on 16 vCPUs (AMD EPYC, Intel Xeon).", "r²SCAN+rVV10 force constants in VASP, 3 runs (100 atoms): 424 to 480 s each on 16 vCPUs (AMD EPYC, Intel Xeon).", "r²SCAN+rVV10 elastic constants in VASP, 5 runs (100 atoms): 728 to 1,172 s each on 16 vCPUs (AMD EPYC).", "HSE06 levels in VASP, 4 runs (100 atoms): 138 to 292 s each on 16 vCPUs (AMD EPYC, Intel Xeon).", "r²SCAN optical spectrum in VASP, 4 runs (100 atoms): 401 to 782 s each on 16 vCPUs (AMD EPYC, Intel Xeon).", "r²SCAN response to a field in VASP, with no result: 135 s on 16 vCPUs (AMD EPYC).", "r²SCAN+rVV10 elastic constants in VASP, with no result: 246 s on 16 vCPUs (AMD EPYC)."]}